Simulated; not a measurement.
{"formula": "HfTi2Ni4As4", "space_group": "Pm", "property": "Seebeck coefficient against doping and temperature", "of": {"carriers": "electrons"}, "method": {"name": "Boltzmann equation at a constant relaxation time, on HSE06's bands with spin–orbit coupling, as our own script fitted them to its levels and r²SCAN's", "program": "The DFT code and BoltzTraP2 26.3.1", "known_error": "In our tests on five undoped semimetals at 300 K, it had the wrong sign in two, and missed the measured coefficients by 8 to 79 μV/K, while it gave another, Fe₂VAl, a false gap of about 1 eV. In later tests with the DFT code on ScAs and WSi₂, whose bands overlap by over 1 eV, it had the right signs, and missed their small coefficients by up to 7 μV/K. Our only test on a doped crystal whose bands overlap by over 0.1 eV in r²SCAN was Cu₃SbSe₄, which is really a semiconductor, and there it missed measured coefficients by up to 370 μV/K."}, "notes": ["BoltzTraP2 interpolated the bands from 649 k-points that symmetry leaves distinct, and misses further points near the edges by about 4 meV.", "Each mass is that of one parabolic band with as many electrons and the same conductivity or Seebeck coefficient. Those are of the electrons alone, and count the undoped crystal's own among them.", "The values without an axis are for grains of all orientations side by side. In so low a symmetry the axes are the conductivity's principal ones, which are found anew at each doping and temperature.", "While one sign of carrier conducts, the coefficient depends on how the relaxation time changes with energy, and not on its length. The second set of values has scattering in proportion to the density of states, which in doped crystals missed measurements by more, nearly always falling short, and sometimes had the wrong sign. Among undoped semimetals it had the measured sign in CoSi, NbP, NbAs, TaAs and ScAs, but on r²SCAN's bands not in Fe₂VAl.", "Doping only moves the Fermi level in the static crystal's bands, which is crude at 10²¹ per cm³. Phonon drag and polarons are left out, and whether the crystal can be so doped or so heated isn't calculated."], "caution": "Some of these results are doubtful; see the notes after them.", "values": {"net_doping_per_cm3": [1e+18, 1e+19, 1e+20, 1e+21], "seebeck_coefficient_microvolt_per_K": {"300 K": [-3, -3, -8, -26], "600 K": [-2, -2, -8, -41], "900 K": [2, 1, -3, -36]}, "seebeck_coefficient_with_scattering_by_density_of_states_microvolt_per_K": {"300 K": [13, 13, 13, 7], "600 K": [24, 24, 23, 24], "900 K": [33, 33, 34, 37]}, "seebeck_coefficient_by_axis_microvolt_per_K": {"best conducting": {"300 K": [16, 15, 11, -28], "600 K": [32, 31, 26, -19], "900 K": [43, 43, 39, 2]}, "second": {"300 K": [-25, -26, -28, -19], "600 K": [-42, -42, -45, -52], "900 K": [-54, -54, -56, -63]}, "third": {"300 K": [-16, -17, -23, -37], "600 K": [-31, -31, -38, -65], "900 K": [-37, -38, -43, -72]}}, "conductivity_over_relaxation_time_1e18_per_ohm_m_s": {"300 K": [22, 22, 22, 30], "600 K": [24, 24, 25, 30], "900 K": [28, 28, 28, 31]}, "conductivity_over_relaxation_time_by_axis_1e18_per_ohm_m_s": {"best conducting": {"300 K": [33, 33, 32, 36], "600 K": [38, 38, 37, 37], "900 K": [45, 45, 44, 41]}, "second": {"300 K": [21, 21, 22, 35], "600 K": [22, 23, 23, 34], "900 K": [24, 24, 24, 32]}, "third": {"300 K": [11, 11, 11, 20], "600 K": [13, 13, 13, 19], "900 K": [15, 15, 15, 19]}}, "undoped_seebeck_coefficient_microvolt_per_K": {"300 K": -3, "600 K": -1, "900 K": 2}, "undoped_seebeck_coefficient_with_scattering_by_density_of_states_microvolt_per_K": {"300 K": 13, "600 K": 24, "900 K": 33}, "undoped_seebeck_coefficient_by_axis_microvolt_per_K": {"best conducting": {"300 K": 16, "600 K": 32, "900 K": 43}, "second": {"300 K": -25, "600 K": -42, "900 K": -54}, "third": {"300 K": -16, "600 K": -31, "900 K": -37}}, "undoped_conductivity_over_relaxation_time_1e18_per_ohm_m_s": {"300 K": 22, "600 K": 24, "900 K": 28}, "undoped_conductivity_over_relaxation_time_by_axis_1e18_per_ohm_m_s": {"best conducting": {"300 K": 33, "600 K": 38, "900 K": 45}, "second": {"300 K": 21, "600 K": 22, "900 K": 24}, "third": {"300 K": 11, "600 K": 13, "900 K": 15}}, "undoped_carriers_of_each_sign_per_cm3": {"300 K": 2.5e+20, "600 K": 3.3e+20, "900 K": 4.8e+20}, "fermi_level_above_the_conduction_band_bottom_eV": {"300 K": [0.16, 0.16, 0.17, 0.29], "600 K": [0.15, 0.15, 0.16, 0.27], "900 K": [0.13, 0.13, 0.14, 0.24]}, "conductivity_mass_in_electron_masses": {"300 K": [0.66, 0.67, 0.72, 1.0], "600 K": [0.83, 0.83, 0.87, 1.2], "900 K": [1.1, 1.1, 1.2, 1.5]}, "seebeck_mass_in_electron_masses": {"300 K": [0.91, 0.92, 0.99, 1.4], "600 K": [1.1, 1.1, 1.1, 1.4], "900 K": [1.3, 1.3, 1.3, 1.5]}, "highest_power_factor_over_relaxation_time_1e10_W_per_m_K2_s": {"300 K": 2.1, "600 K": 5.2, "900 K": 4.0}, "doping_at_that_power_factor_per_cm3": {"300 K": 1e+21, "600 K": 1e+21, "900 K": 1e+21}, "seebeck_coefficient_at_that_power_factor_microvolt_per_K": {"300 K": -26, "600 K": -41, "900 K": -36}, "overlap_of_these_bands_eV": 0.36}, "structure": {"cell": {"a": 6.206, "b": 3.721, "c": 7.096, "beta": 90.11}, "sites": [["Hf", "1a", 0, 0, 0], ["Ti", "1b", 0.0615, 0.5, 0.3761], ["Ti", "1b", 0.5503, 0.5, 0.5032], ["Ni", "1a", 0.3824, 0, 0.2493], ["Ni", "1a", 0.8954, 0, 0.629], ["Ni", "1b", 0.1505, 0.5, 0.7457], ["Ni", "1b", 0.6753, 0.5, 0.1292], ["As", "1a", 0.2786, 0, 0.5778], ["As", "1a", 0.7663, 0, 0.3195], ["As", "1b", 0.3021, 0.5, 0.0613], ["As", "1b", 0.7547, 0.5, 0.8048]], "relaxed_in": "r²SCAN", "starting_structure": "a calculated one from the Open Quantum Materials Database"}, "ground_state": {"method": "r²SCAN", "program": "dft", "energy_above_hull_meV_per_atom": 0, "magnetic_order": "none"}, "notes_on_the_results": {"notes": ["The bands are r²SCAN's, corrected by a fit to HSE06's own levels at 57 k-points. Near the edges the fit misses a point that is left out of it by about 20 meV, on average.", "The bands have an overlap of 0.36 eV, against an overlap of 0.26 eV in r²SCAN with spin–orbit coupling. A narrow gap or an overlap can change much with the method, and these results with it.", "Within 0.3 eV of their bottom, the conduction bands have minima at a point near k = (0.17, 0, 0.45) (2 valleys). Here k is in the reciprocal axes of the conventional cell. Valleys with a barrier of under 15 meV between them count as one.", "If the real crystal has a gap, even HSE06 may leave it too narrow or closed, since the structure was relaxed without one, which can move the bonds that set it.", "The undoped crystal's own electrons and holes change the coefficient by 10 μV/K or more up to 10²¹ per cm³ at 300 K, up to 10²¹ at 600 K and up to 10²¹ at 900 K, and the second set's often at heavier doping and lower temperature too. Those values, of which some even have their sign reversed, hang on the overlap, and on giving electrons and holes the same relaxation time.", "The undoped values hang on the overlap, and the coefficient above all on the assumption that electrons and holes have the same relaxation time. At 300 and 600 K the two sets disagree even in its sign, so the bands alone don't settle it.", "The highest power factor is sought among the dopings of 10¹⁷ to 10²¹ per cm³ that give the coefficient the carriers' own sign, and leave the Fermi level within 0.5 eV of the overlap. At 300, 600 and 900 K it is still rising at one of those limits. At 300, 600 and 900 K its coefficient is under 100 μV/K in size, so the carriers' own conduction of heat would leave a poor thermoelectric."]}, "run_times": {"this_property": ["r²SCAN+SOC single point with band energies, 14 runs (11 atoms, 320 k-points): from 39 s (bands at 15 k-points) to 3.5 min (bands at 64 k-points) on 16 vCPUs, summing to 20 min.", "Gaussian-process model of a hybrid's correction to the bands, 4 runs: 5 to 8 s each on 4 vCPUs (Intel Xeon), summing to 25 s.", "HSE06+SOC single point with band energies, 7 runs (11 atoms, 45 k-points, bands at 6 k-points, light settings): 85 s to 2.2 min each on 32 vCPUs, summing to 12 min.", "BoltzTraP2, band interpolation and Boltzmann transport (11 atoms, 20 bands, 649 irreducible k-points): 36 s on 4 vCPUs (Intel Xeon).", "BoltzTraP2, band interpolation and search for valleys (11 atoms, 20 bands, 649 irreducible k-points): 25 s on 4 vCPUs (Intel Xeon).", "Together these used 12 vCPU-hours."]}}